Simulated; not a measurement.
{"formula": "LiSr2PaS5", "space_group": "Cmc2_1", "property": "band gap", "method": {"name": "HSE06, without phonons or spin–orbit coupling, but for the values that name the coupling", "program": "dft", "known_error": "In our three tests on gaps that end in an empty f level, HSE06 without spin–orbit coupling lay 0 to 1.1 eV above the measured optical gap."}, "notes": ["The change that spin–orbit coupling makes to the gap is from HSE06 made self-consistent with it.", "Coordinates of k are in the reciprocal axes of the conventional cell.", "The remaining notes are on the crystal's structure and ground state.", "Few compounds of Pa have been made, so a missing competing phase is likelier than usual."], "values": {"band_gap_eV": 2.41, "gap_type": "direct", "valence_top_at": "zone-boundary point k = (0, 1, 0)", "conduction_bottom_at": "zone-boundary point k = (0, 1, 0)", "least_direct_gap_eV": 2.41, "band_gap_with_spin_orbit_eV": 2.29, "gap_type_with_spin_orbit": "indirect", "least_direct_gap_with_spin_orbit_eV": 2.38}, "structure": {"cell": {"a": 4.095, "b": 16.976, "c": 12.446}, "sites": [["Li", "4a", 0, 0.0484, 0], ["Sr", "4a", 0, 0.3816, 0.1387], ["Sr", "4a", 0, 0.4044, 0.7714], ["Pa", "4a", 0, 0.289, 0.4322], ["S", "4a", 0, -0.0006, 0.1741], ["S", "4a", 0, 0.1365, 0.4484], ["S", "4a", 0, 0.1994, 0.071], ["S", "4a", 0, 0.2208, 0.7891], ["S", "4a", 0, 0.4356, 0.4001]], "relaxed_in": "r²SCAN+rVV10", "starting_structure": "a calculated one from the Alexandria database"}, "ground_state": {"method": "r²SCAN+rVV10", "program": "dft", "energy_above_hull_meV_per_atom": 21, "band_gap_eV": 1.54, "band_gap_with_spin_orbit_eV": 1.34, "magnetic_order": "none"}, "run_times": {"this_property": ["HSE06 single point with band energies, 2 runs (18 atoms): 85 s (10 k-points, bands at 2 k-points) and 4.8 min (24 k-points, bands at 6 k-points) on 16 vCPUs (Intel Xeon).", "HSE06+SOC single point with band energies (18 atoms, 10 k-points, bands at 2 k-points): 3.7 min on 32 vCPUs (Intel Xeon).", "Together these used 3.6 vCPU-hours."]}}